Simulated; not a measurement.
{"formula": "SrBiF7", "space_group": "P2_1/m", "property": "spin–orbit splittings at the band edges", "method": {"name": "r²SCAN with spin–orbit coupling", "program": "dft", "known_error": "In our tests on 11 semiconductors with no atom heavier than tellurium, r²SCAN's split-off energies were typically 5% under the measured ones (in Carrier and Wei, arXiv:cond-mat/0403409), while its gaps are usually too narrow, and its spin splittings have had only one test against measurement (Sakano et al., arXiv:1205.3005)."}, "notes": ["The bands, and so the gap, were made self-consistent with spin–orbit coupling, with no atom moved.", "The crystal has an inversion, which with time reversal keeps every level twofold, so no band's spins are split.", "The remaining notes are on the crystal's structure and ground state.", "The gap of a halide in r²SCAN is typically 25 to 35% too narrow, by our tests."], "structure": {"cell": {"a": 4.922, "b": 7.392, "c": 6.813, "beta": 94.42}, "sites": [["Sr", "2e", 0.0373, 0.25, 0.3135], ["Bi", "2e", 0.4637, 0.25, 0.7824], ["F", "2e", 0.1445, 0.25, 0.9541], ["F", "2e", 0.5956, 0.25, 0.5014], ["F", "2e", 0.6415, 0.25, 0.068], ["F", "4f", 0.1884, 0.0728, 0.6334], ["F", "4f", 0.3121, 0.5202, 0.2051]], "relaxed_in": "r²SCAN", "starting_structure": "a guess, made by putting other elements into another crystal's structure, and relaxing or resizing it with learned potentials"}, "values": {"r²SCAN_gap_without_the_coupling_eV": 2.82, "r²SCAN_gap_with_the_coupling_eV": 2.86, "valence_top_at": "Γ", "conduction_bottom_at": "Γ", "valence_spin_splitting_meV": 0, "valence_spin_splitting_coefficient_α_eV_Å": 0, "conduction_spin_splitting_meV": 0, "conduction_spin_splitting_coefficient_α_eV_Å": 0}, "ground_state": {"method": "r²SCAN", "program": "dft", "energy_above_hull_meV_per_atom": 0, "magnetic_order": "none"}, "notes_on_the_results": {"notes": ["Without the coupling, neither edge is a threefold level that lies clear of the other bands, so no split-off energy is given."]}, "run_times": {"this_property": ["r²SCAN+SOC single point with band energies (18 atoms, 45 k-points, with a search for the band edges over many further k-points): 17 s on 16 vCPUs (AMD EPYC)."]}}